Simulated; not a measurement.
{"formula": "Sm3NiAlS7", "space_group": "P6_3", "property": "piezoelectric response", "method": {"name": "r²SCAN, from the Berry phases and stresses of strained cells, the Born charges and the vibrations at Γ, at 0 K, with those charges from Berry phases, and with the electronic permittivity in HSE06, in its magnetic order", "program": "our DFT code", "known_error": "In our tests of r²SCAN on three crystals like wurtzite, d₃₃ was 2 to 20% from the measured one, and a soft crystal's coefficients, or those whose electrons' and atoms' parts largely cancel, can be much further off; none of those tests used our PAW files with 4f in the core or was on a magnet."}, "notes": ["The coefficients are the independent ones of one domain, in Voigt's notation, with x along a and y in the plane of a and b. e is for a held strain, and d for a free crystal. Both change sign in the inverted crystal.", "The remaining notes are on the crystal's structure and ground state.", "Sm is calculated as trivalent, with its 4f electrons held in the core, so their moment and levels are left out. Its PAW file is pslibrary's, regenerated with an added f projector that was set by agreement with VASP.", "Sm's empty 4f level may really lie below the conduction band, and narrow the gap.", "r²SCAN can choose the wrong magnetic order, or give one to a crystal that really has none."], "caution": "Some of these results are doubtful; see the notes after them.", "values": {"largest_longitudinal_e_C_per_m2": 0.98, "largest_longitudinal_d_pC_per_N": 15.6, "largest_shear_d_pC_per_N": 17.0, "size_of_hydrostatic_d_pC_per_N": 4.0, "largest_longitudinal_g_mV_m_per_N": 107, "largest_thickness_coupling_k2_percent": 6.8, "largest_shear_thickness_coupling_k2_percent": 5.2, "largest_clamped_film_e31f_C_per_m2": 0.56, "largest_harvesting_figure_GPa": 2.2, "e_C_per_m2": {"e14": -0.03, "e15": 0.11, "e31": 0.07, "e33": -0.98}, "d_pC_per_N": {"d14": -0.7, "d15": 2.9, "d31": 5.8, "d33": -15.6}, "elastic_constants_GPa": {"C11": 113, "C12": 35.0, "C13": 50.8, "C33": 101, "C44": 39.2}}, "structure": {"cell": {"a": 9.74, "c": 6.185}, "sites": [["Sm", "6c", 0.1554, 0.3763, 0], ["Ni", "2a", 0, 0, 0.3268], ["Al", "2b", "1/3", "2/3", 0.4242], ["S", "2b", "1/3", "2/3", 0.784], ["S", "6c", 0.0976, 0.2287, 0.5879], ["S", "6c", 0.0922, 0.5691, 0.276]], "relaxed_in": "r²SCAN", "starting_structure": "a calculated one from the Materials Project"}, "ground_state": {"method": "r²SCAN", "program": "our DFT code", "energy_above_hull_meV_per_atom": 0, "magnetic_order_without_4f_moments": "antiferromagnetic"}, "notes_on_the_results": {"notes": ["Perturbation theory here doesn't take r²SCAN with spin, so the electronic permittivity, on which k² and g rest in part, is HSE06's. The field's k-mesh was a little too coarse. So HSE06's response is corrected by half of the change that PBEsol+U shows from that mesh to a converged one, since HSE06's electronic permittivity changed by about that share in our tests. Uncorrected, the mean electronic permittivity is 6.28. In our tests HSE06's electronic permittivity was 5% below the measured one in MnO, and 7 to 25% below PBEsol+U's in four oxides.", "The longitudinal e is largest in size along c, at −0.98 C/m². Of that, −0.09 comes from the electrons with the atoms held, and −0.89 from the atoms' shifts, to which the vibration at 188 cm⁻¹ (73% S, 14% Ni and 11% Sm, by kinetic energy) gives −0.62.", "A plate's most nearly longitudinal thickness vibration has a coupling k² of up to 6.8%, with the plate's normal along c. Along it, the static permittivity with the cell held is 14.6, and the stiffness against stretching is 101 GPa. A shear thickness vibration's k² is up to 5.2%, with the normal along any direction 33° from c. Its motion is along (x, y, z) = (0.80, 0.01, −0.59) if the normal lies between x and z, with an e of 0.46 C/m² in size and a stiffness at zero field of 29.3 GPa. The static permittivity along that normal is 14.6.", "In a film that its substrate holds in the plane, the transverse coefficient e₃₁,f, which is the charge on its faces for a stretch in the plane, is up to 0.56 C/m² in size, with the film's normal along c. With that normal, e₃₁,f is +0.56 C/m² for any stretch in the plane. Of the +0.56, +0.05 comes from the electrons with the atoms held, and +0.51 from the atoms' shifts. The harvesting figure e₃₁,f²/ε is up to 2.2 GPa, with the normal along c, where the film's relative permittivity is 15.7.", "In size, the largest longitudinal d is 15.6 pC/N, along c. The largest voltage coefficient g of a plate with electrodes on its faces, which is d over the free crystal's permittivity, both along its normal, is 107 mV m/N, along c. The largest shear coefficient of any cut is 17.0 pC/N in size, with the field along any direction 34° from c, and the shear in a plane that contains the field. The hydrostatic coefficient, which is the polarisation that an equal pressure on all sides gives, is 4.0 pC/N in size. For a field along the polar axis, in whichever sense gives the larger result, the least of the three principal strain coefficients is −5.8 pC/N.", "For comparison, the crystal was relaxed again and calculated wholly in PBEsol, with a U of 6.2 eV on Ni. Its volume there is 3.4% smaller. Its gap on the k-mesh is then 1.73 eV. That gives a largest longitudinal e of 1.11 C/m² and d of 24.0 pC/N. That relaxation, and any run in PBEsol with phonons or Berry phases, count in this record's times, but not in its values.", "The remaining notes are on the crystal's structure and ground state.", "Without a U, the gap in r²SCAN of a compound with moments on an open d shell can be several times too narrow."]}, "run_times": {"this_property": ["Our DFT code, r²SCAN finite-difference Γ-point phonons with their ground state (24 atoms, 45 k-points, spin-polarised): 37 min on 16 vCPUs (Intel Xeon).", "Our DFT code, r²SCAN single point with Berry-phase polarisation, 30 runs (24 atoms, spin-polarised): from 10 s to 76 s (both of those: 45 k-points) on 16 vCPUs, summing to 23 min.", "Our DFT code, HSE06 single point (24 atoms, 12 k-points, spin-polarised): 7.2 min on 16 vCPUs (Intel Xeon).", "Our DFT code, HSE06 DFPT permittivity and Born charges with their ground state (24 atoms, 12 k-points, spin-polarised): 32 min on 32 vCPUs (Intel Xeon).", "Our DFT code, PBEsol+U single point (24 atoms, 36 k-points, spin-polarised): 83 s on 4 vCPUs (AMD EPYC).", "Our DFT code, PBEsol+U single point, 2 runs (24 atoms, 96 k-points, spin-polarised): 42 to 73 s each on 16 vCPUs.", "Our DFT code, PBEsol+U single point with band energies, 4 runs (24 atoms, 96 k-points, spin-polarised): from 58 s to 2.9 min (both of those: bands at 41 k-points) on 16 vCPUs, summing to 7.2 min.", "Our DFT code, PBEsol+U DFPT permittivity and Born charges with their ground state, 2 runs (24 atoms, spin-polarised): 3.7 min (12 k-points) and 12 min (45 k-points, 96-point k-mesh for the field's response in a reduced basis) on 16 vCPUs (Intel Xeon).", "Our DFT code, PBEsol+U relaxation (24 atoms, 36 k-points, spin-polarised, 8 steps): 2.6 min on 16 vCPUs (AMD EPYC).", "Our DFT code, PBEsol+U DFPT Γ-point phonons, permittivity and Born charges with their ground state (24 atoms, 45 k-points, spin-polarised): 44 min on 16 vCPUs (AMD EPYC).", "Our DFT code, PBEsol+U single point with Berry-phase polarisation, 5 runs (24 atoms, 96 k-points, spin-polarised): 81 s to 9.5 min each on 16 vCPUs, summing to 24 min.", "Together these used 61 vCPU-hours."]}}